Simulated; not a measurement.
{"subject": "Diffusion of Ta along the Σ3 (112)[1-10] symmetric tilt boundary of Ir (fcc)", "series": ["Solutes and the host's own atoms diffusing along the Σ3 (112)[1-10] symmetric tilt boundary of Ir (fcc), in which the moving element changes", "Diffusion of Ta along grain boundaries of Ir (fcc), in which the boundary changes", "Diffusion of Ta along the Σ3 (112)[1-10] symmetric tilt boundary of metals, in which the host changes"], "method": "Plane-wave PAW r²SCAN, at a cutoff of 570 eV, with no spin–orbit coupling, zero-point energy, tunnelling or entropy. The periodic cell has 128 sites and one defect, 8.6 Å from its images. Its size is fixed, as are the atoms at its second boundary, 12.8 Å away. The perfect crystal's cell has 108 sites, and meshes that are about as dense. A learned potential proposed the defect's forms and the hops between them, some of several atoms at once, within about 4.5 Å of the boundary. An optimiser of ours then relaxed on r²SCAN's forces the forms that might be lowest, and the forms and saddles of the lowest routes, aiming at 0.03 eV/Å, on 5 k-points and with a Gaussian smearing of 0.25 eV. Those runs had no spin. It passed by those of the host's hops that the potential, corrected by the case's DFT results, put about 0.3 eV or more under their route's top. Hops in which atoms pass from site to site in a ring round the cell were left out. Each relaxed hop was traced from end to end, in steps that move no atom by more than about 1 Å, so a short one may have no points but its ends and its top. No frequencies were calculated. Each energy is a single point on 31 k-points, with a search for lower electronic states, extrapolated from a smearing of 0.15 eV. There the program solves a few k-points and interpolates to the rest, and the search's trials take a coarser mesh. The other methods are such single points on r²SCAN's deciding structures, on 31 k-points, scaled to their own volume of Ir: PBEsol (330 eV, lengths × 0.9959) and RPBE (330 eV, lengths × 1.011). Lengths, charges and moments are r²SCAN's. A route is a chain of hops that carries Ta on without end, at least partly along the named direction, and its migration barrier is its highest point over that defect's lowest form. A guest and its vacancy or extra atom travel together, within about half the cell's width, so routes on which they part are left out. Each activation energy counts from the lowest state in its own cell, so where the boundary binds the mover it can have a higher one than the crystal and still carry more. An activation energy adds the cost of forming that defect from the lowest state of Ta in the same cell, with the host's atoms taken from or given to the perfect crystal.", "known_errors": "In random cases without a gap, a second search, twice as hard and on another potential, changed the easiest direction's value by 0.03 eV on average (2% of the mean value), and by over 0.1 eV in 4 of 32, and the other direction's by 0.02 eV on average (1% of the mean value), and by over 0.1 eV in 3 of 32. In tests, mostly of metals' grain boundaries, a new search in a cell of about twice the area changed the easiest direction's value by 0.15 eV on average (8% of the mean value), and by over 0.1 eV in 7 of 12, and the other direction's by 0.13 eV on average (6% of the mean value), and by over 0.1 eV in 3 of 11. One ordered boundary or interface at 0 K isn't a real one, which is more disordered and has many routes.", "lab_check": "This sort missed its lab check, of activation energies in metals. Differences between guests in one metal were off by 0.41 eV, or 148% of their measured size. Differences between metals' self-diffusion were off by 0.50 eV, or 54% of their measured size. Most guests' measurements are of the triple product, which includes segregation, and were compared with the route's top over the guest in the perfect crystal. The median of three of our higher-energy boundaries stood for a polycrystal. Each was taken in its easiest direction, though a real polycrystal needs the harder ones too.", "clean_boundary": {"method": "r²SCAN", "crystal": "fcc", "sigma": 3, "disorientation_deg": 60.0, "energy_J_m2": 0.97, "excess_volume_A": 0.23, "work_of_separation_J_m2": 4.98, "roomiest_hole_radius_A": 2.07, "roomiest_hole_radius_in_the_bulk_A": 1.92, "repeat_in_coincidence_cells": 1, "found_by": "A search of 2,336 trials on interatomic potentials, ranked by the learned PET-MAD, varied the grains' slide, the boundary's number of atoms and its repeat, at the crystal's composition. r²SCAN relaxed the lowest candidates, and this is the lowest of those that ended soundly, or the simplest that ties with it."}, "in_the_perfect_crystal": [{"defect": "Ta on a site", "searched": {"PET-MAD": {"starts": 5, "forms": 1}, "r²SCAN": {"forms": 1}}, "forms": [{"form": "A", "Ta": {"neighbours_A": {"Ir": [2.72, 2.72, 2.72, 2.72, 2.72, 2.72, 2.72, 2.72, 2.72, 2.72, 2.72, 2.72]}, "next_atom_beyond_those_A": 3.84, "Voronoi_volume_A3": 14.2, "from_the_nearest_Ir_site_A": 0.0, "Bader_charge_e": 1.77}, "over_the_lowest_form_eV": {"r²SCAN": 0.0}}], "lowest_form_over_the_lowest_state_of_Ta_here_eV": {"r²SCAN": 0.0, "PBEsol": 0.0, "RPBE": 0.0}}, {"defect": "Ta in place of Ir, with one Ir vacancy", "searched": {"PET-MAD": {"starts": 20, "forms": 5, "paths": 15}, "r²SCAN": {"forms": 3, "paths": 2, "further_tops_looked_at": 2}}, "forms": [{"form": "A", "Ta": {"neighbours_A": {"Ir": [2.7, 2.7, 2.7, 2.7, 2.72, 2.72, 2.73, 2.74, 2.74, 2.74, 2.74, 2.78]}, "next_atom_beyond_those_A": 3.81, "Voronoi_volume_A3": 14.3, "from_the_nearest_Ir_site_A": 0.05, "Bader_charge_e": 1.78}, "emptiest_Ir_site_before_it_was_emptied": {"neighbours_A": {"Ir": [2.72, 2.72, 2.72, 2.72, 2.72, 2.72, 2.72, 2.72, 2.72, 2.72, 2.72, 2.72]}, "next_atom_beyond_those_A": 3.84, "Voronoi_volume_A3": 14.2}, "nearest_atom_to_that_site_now_A": 2.66, "Ta_to_that_A": 5.39, "over_the_lowest_form_eV": {"r²SCAN": 0.0}}, {"form": "B", "Ta": {"neighbours_A": {"Ir": [2.71, 2.71, 2.71, 2.72, 2.72, 2.72, 2.72, 2.72, 2.72, 2.72, 2.74, 2.74]}, "next_atom_beyond_those_A": 3.84, "Voronoi_volume_A3": 14.2, "from_the_nearest_Ir_site_A": 0.0, "Bader_charge_e": 1.76}, "emptiest_Ir_site_before_it_was_emptied": {"neighbours_A": {"Ir": [2.72, 2.72, 2.72, 2.72, 2.72, 2.72, 2.72, 2.72, 2.72, 2.72, 2.72, 2.72]}, "next_atom_beyond_those_A": 3.84, "Voronoi_volume_A3": 14.2}, "nearest_atom_to_that_site_now_A": 2.67, "Ta_to_that_A": 4.71, "over_the_lowest_form_eV": {"r²SCAN": 0.24}}, {"form": "C", "Ta": {"neighbours_A": {"Ir": [2.67, 2.67, 2.67, 2.67, 2.71, 2.71, 2.76, 2.76, 2.76, 2.76, 2.78]}, "next_atom_beyond_those_A": 3.74, "Voronoi_volume_A3": 15.4, "from_the_nearest_Ir_site_A": 0.09, "Bader_charge_e": 1.77}, "emptiest_Ir_site_before_it_was_emptied": {"neighbours_A": {"Ir": [2.72, 2.72, 2.72, 2.72, 2.72, 2.72, 2.72, 2.72, 2.72, 2.72, 2.72, 2.72]}, "next_atom_beyond_those_A": 3.84, "Voronoi_volume_A3": 14.2}, "nearest_atom_to_that_site_now_A": 2.63, "Ta_to_that_A": 2.63, "over_the_lowest_form_eV": {"r²SCAN": 0.24}}], "lowest_form_over_the_lowest_state_of_Ta_here_eV": {"r²SCAN": 1.54, "PBEsol": 1.79, "RPBE": 1.46}, "main_hops": [{"hop": 1, "between_forms": ["C", "C"], "atoms_that_move_A": [["Ta", 2.54]], "Ta_at_the_top": {"neighbours_A": {"Ir": [2.49, 2.49, 2.49, 2.49, 2.95, 2.95, 2.95, 2.95]}, "next_atom_beyond_those_A": 3.58, "Voronoi_volume_A3": 17.9, "Bader_charge_e": 1.77}, "top_over_its_two_ends_eV": {"r²SCAN": [2.39, 2.39]}, "top_over_the_lowest_form_eV": {"r²SCAN": 2.62}}, {"hop": 2, "between_forms": ["C", "B"], "atoms_that_move_A": [["Ir", 2.66]], "Ir_at_the_top": {"neighbours_A": {"Ir": [2.49, 2.49, 2.49, 2.5, 2.86, 2.91, 2.91, 2.96]}, "next_atom_beyond_those_A": 3.53, "Voronoi_volume_A3": 17.8, "Bader_charge_e": 0.06}, "top_over_its_two_ends_eV": {"r²SCAN": [2.6, 2.6]}, "top_over_the_lowest_form_eV": {"r²SCAN": 2.84}}], "lowest_route_in_any_direction": {"hops_in_a_repeat": 7, "repeat_A": 2.72, "highest_hop": 2, "migration_barrier_eV": {"r²SCAN": 2.84, "PBEsol": 2.95, "RPBE": 2.65}}}, {"defect": "Ta as an interstitial, or on a site beside an interstitial Ir atom", "not_calculated": "The learned potential put this defect's forms, and any routes that it found, over 1 eV above another's."}], "at_the_boundary": [{"defect": "Ta on a site", "searched": {"PET-MAD": {"starts": 22, "forms": 6}, "r²SCAN": {"forms": 3}}, "forms": [{"form": "A", "Ta": {"height_A": 4.34, "neighbours_A": {"Ir": [2.68, 2.68, 2.69, 2.71, 2.71, 2.73, 2.73, 2.74, 2.74, 2.76, 2.77, 2.79]}, "next_atom_beyond_those_A": 3.7, "Voronoi_volume_A3": 14.4, "from_the_nearest_Ir_site_A": 0.05, "Bader_charge_e": 1.77}, "over_the_lowest_form_eV": {"r²SCAN": 0.0}}], "lowest_form_over_the_lowest_state_of_Ta_here_eV": {"r²SCAN": 0.0, "PBEsol": 0.0, "RPBE": 0.0}}, {"defect": "Ta in place of Ir, with one Ir vacancy", "searched": {"PET-MAD": {"starts": 148, "forms": 148, "paths": 686}, "r²SCAN": {"forms": 14, "paths": 10, "further_tops_looked_at": 7}}, "forms": [{"form": "A", "Ta": {"height_A": 4.35, "neighbours_A": {"Ir": [2.68, 2.68, 2.69, 2.73, 2.73, 2.75, 2.75, 2.76, 2.76, 2.77, 2.77, 2.79]}, "next_atom_beyond_those_A": 3.69, "Voronoi_volume_A3": 14.5, "from_the_nearest_Ir_site_A": 0.05, "Bader_charge_e": 1.79}, "emptiest_Ir_site_before_it_was_emptied": {"height_A": 4.39, "neighbours_A": {"Ir": [2.69, 2.69, 2.7, 2.72, 2.72, 2.72, 2.72, 2.72, 2.72, 2.74, 2.74, 2.78]}, "next_atom_beyond_those_A": 3.75, "Voronoi_volume_A3": 14.3}, "nearest_atom_to_that_site_now_A": 2.65, "Ta_to_that_A": 5.44, "over_the_lowest_form_eV": {"r²SCAN": 0.0}}, {"form": "B", "Ta": {"height_A": 3.67, "neighbours_A": {"Ir": [2.69, 2.69, 2.7, 2.7, 2.71, 2.72, 2.72, 2.76, 2.76, 2.76, 2.77, 2.77]}, "next_atom_beyond_those_A": 3.78, "Voronoi_volume_A3": 14.4, "from_the_nearest_Ir_site_A": 0.03, "Bader_charge_e": 1.78}, "emptiest_Ir_site_before_it_was_emptied": {"height_A": 3.7, "neighbours_A": {"Ir": [2.69, 2.69, 2.69, 2.69, 2.7, 2.7, 2.7, 2.72, 2.72, 2.75, 2.75, 2.8]}, "next_atom_beyond_those_A": 3.77, "Voronoi_volume_A3": 14.2}, "nearest_atom_to_that_site_now_A": 2.65, "Ta_to_that_A": 5.43, "over_the_lowest_form_eV": {"r²SCAN": 0.06}}, {"form": "C", "Ta": {"height_A": 4.3, "neighbours_A": {"Ir": [2.64, 2.66, 2.68, 2.72, 2.74, 2.74, 2.76, 2.76, 2.8, 2.82, 2.84]}, "next_atom_beyond_those_A": 3.5, "Voronoi_volume_A3": 15.8, "from_the_nearest_Ir_site_A": 0.14, "Bader_charge_e": 1.78}, "emptiest_Ir_site_before_it_was_emptied": {"height_A": 3.7, "neighbours_A": {"Ir": [2.69, 2.69, 2.69, 2.69, 2.7, 2.7, 2.7, 2.72, 2.72, 2.75, 2.75, 2.8]}, "next_atom_beyond_those_A": 3.77, "Voronoi_volume_A3": 14.2}, "nearest_atom_to_that_site_now_A": 2.57, "Ta_to_that_A": 2.57, "over_the_lowest_form_eV": {"r²SCAN": 0.1}}, {"form": "D", "Ta": {"height_A": 0.38, "neighbours_A": {"Ir": [2.59, 2.64, 2.71, 2.72, 2.74, 2.75, 2.8, 2.8, 2.81]}, "next_atom_beyond_those_A": 3.29, "Voronoi_volume_A3": 17.3, "from_the_nearest_Ir_site_A": 0.19, "Bader_charge_e": 1.76}, "emptiest_Ir_site_before_it_was_emptied": {"height_A": 1.37, "neighbours_A": {"Ir": [2.62, 2.62, 2.67, 2.69, 2.69, 2.69, 2.69, 2.69, 2.69, 2.72, 2.72]}, "next_atom_beyond_those_A": 3.75, "Voronoi_volume_A3": 14.3}, "nearest_atom_to_that_site_now_A": 2.44, "Ta_to_that_A": 2.44, "over_the_lowest_form_eV": {"r²SCAN": 0.63}}, {"form": "E", "Ta": {"height_A": 0.5, "neighbours_A": {"Ir": [2.6, 2.67, 2.67, 2.68, 2.68, 2.72, 2.74, 2.83, 2.91, 3.14]}, "next_atom_beyond_those_A": 3.65, "Voronoi_volume_A3": 17.0, "from_the_nearest_Ir_site_A": 0.29, "Bader_charge_e": 1.76}, "emptiest_Ir_site_before_it_was_emptied": {"height_A": 1.37, "neighbours_A": {"Ir": [2.62, 2.62, 2.67, 2.69, 2.69, 2.69, 2.69, 2.69, 2.69, 2.72, 2.72]}, "next_atom_beyond_those_A": 3.75, "Voronoi_volume_A3": 14.3}, "nearest_atom_to_that_site_now_A": 2.45, "Ta_to_that_A": 2.45, "over_the_lowest_form_eV": {"r²SCAN": 0.65}}, {"form": "F", "Ta": {"height_A": 1.18, "neighbours_A": {"Ir": [2.57, 2.64, 2.66, 2.72, 2.73, 2.76, 2.77, 2.77, 2.81, 2.81]}, "next_atom_beyond_those_A": 3.62, "Voronoi_volume_A3": 16.8, "from_the_nearest_Ir_site_A": 0.21, "Bader_charge_e": 1.74}, "emptiest_Ir_site_before_it_was_emptied": {"height_A": 0.54, "neighbours_A": {"Ir": [2.62, 2.62, 2.67, 2.67, 2.69, 2.69, 2.69, 2.72, 2.72, 2.77]}, "next_atom_beyond_those_A": 3.5, "Voronoi_volume_A3": 15.2}, "nearest_atom_to_that_site_now_A": 2.43, "Ta_to_that_A": 2.43, "over_the_lowest_form_eV": {"r²SCAN": 0.76}}, {"form": "G", "Ta": {"height_A": 0.48, "neighbours_A": {"Ir": [2.62, 2.64, 2.68, 2.71, 2.72, 2.73, 2.74, 2.74, 2.74, 2.75]}, "next_atom_beyond_those_A": 3.41, "Voronoi_volume_A3": 15.5, "from_the_nearest_Ir_site_A": 0.08, "Bader_charge_e": 1.76}, "emptiest_Ir_site_before_it_was_emptied": {"height_A": 0.54, "neighbours_A": {"Ir": [2.62, 2.62, 2.67, 2.67, 2.69, 2.69, 2.69, 2.72, 2.72, 2.77]}, "next_atom_beyond_those_A": 3.5, "Voronoi_volume_A3": 15.2}, "nearest_atom_to_that_site_now_A": 2.56, "Ta_to_that_A": 4.37, "over_the_lowest_form_eV": {"r²SCAN": 0.89}}, {"form": "H", "Ta": {"height_A": 0.33, "neighbours_A": {"Ir": [2.62, 2.66, 2.67, 2.68, 2.73, 2.81, 2.83, 2.84, 2.85, 2.87]}, "next_atom_beyond_those_A": 3.41, "Voronoi_volume_A3": 16.3, "from_the_nearest_Ir_site_A": 0.25, "Bader_charge_e": 1.77}, "emptiest_Ir_site_before_it_was_emptied": {"height_A": 1.37, "neighbours_A": {"Ir": [2.62, 2.62, 2.67, 2.69, 2.69, 2.69, 2.69, 2.69, 2.69, 2.72, 2.72]}, "next_atom_beyond_those_A": 3.75, "Voronoi_volume_A3": 14.3}, "nearest_atom_to_that_site_now_A": 1.55, "Ta_to_that_A": 2.39, "host_atoms_well_off_their_sites": 1, "over_the_lowest_form_eV": {"r²SCAN": 1.73}}], "lowest_form_over_the_lowest_state_of_Ta_here_eV": {"r²SCAN": 1.39, "PBEsol": 1.68, "RPBE": 1.34}, "main_hops": [{"hop": 1, "between_forms": ["F", "D"], "atoms_that_move_A": [["Ta", 2.25]], "Ta_at_the_top": {"height_A": 0.21, "neighbours_A": {"Ir": [2.45, 2.55, 2.61, 2.65, 2.75]}, "next_atom_beyond_those_A": 3.07, "Voronoi_volume_A3": 18.7, "Bader_charge_e": 1.76}, "top_over_its_two_ends_eV": {"r²SCAN": [0.89, 1.01]}, "top_over_the_lowest_form_eV": {"r²SCAN": 1.65}}, {"hop": 2, "between_forms": ["G", "H"], "atoms_that_move_A": [["Ir", 1.49]], "Ir_at_the_top": {"height_A": 0.62, "neighbours_A": {"Ir": [2.48, 2.55, 2.63, 2.71, 2.82, 2.94], "Ta": [2.68]}, "next_atom_beyond_those_A": 3.15, "Voronoi_volume_A3": 17.7, "Bader_charge_e": -0.11}, "top_over_its_two_ends_eV": {"r²SCAN": [1.06, 0.22]}, "top_over_the_lowest_form_eV": {"r²SCAN": 1.95}}, {"hop": 3, "between_forms": ["G", "E"], "atoms_that_move_A": [["Ir", 2.5]], "Ir_at_the_top": {"height_A": 0.32, "neighbours_A": {"Ir": [2.43, 2.54, 2.56, 2.69, 2.7], "Ta": [2.84]}, "next_atom_beyond_those_A": 3.16, "Voronoi_volume_A3": 18.2, "Bader_charge_e": -0.09}, "top_over_its_two_ends_eV": {"r²SCAN": [1.34, 1.58]}, "top_over_the_lowest_form_eV": {"r²SCAN": 2.24}}], "lowest_route_along_[1-10]": {"hops_in_a_repeat": 16, "repeat_A": {"[1-10]": 2.72, "[11-1]": 0.0}, "highest_hop": 2, "migration_barrier_eV": {"r²SCAN": 1.95, "PBEsol": 1.81, "RPBE": 1.71}}, "lowest_route_along_[11-1]": {"hops_in_a_repeat": 28, "repeat_A": {"[1-10]": 0.0, "[11-1]": 6.66}, "highest_hop": 3, "migration_barrier_eV": {"r²SCAN": 2.24, "PBEsol": 2.12, "RPBE": 2.0}}}, {"defect": "Ta as an interstitial, or on a site beside an interstitial Ir atom", "not_calculated": "The learned potential put this defect's forms, and any routes that it found, over 1 eV above another's."}], "result": {"in the perfect crystal": {"carried_in_r²SCAN_by": "Ta in place of Ir, with one Ir vacancy", "activation_energy_eV": {"r²SCAN": 4.38, "PBEsol": 4.73, "RPBE": 4.11}}, "along [1-10]": {"carried_in_r²SCAN_by": "Ta in place of Ir, with one Ir vacancy", "activation_energy_eV": {"r²SCAN": 3.34, "PBEsol": 3.5, "RPBE": 3.05}}, "along [11-1]": {"carried_in_r²SCAN_by": "Ta in place of Ir, with one Ir vacancy", "activation_energy_eV": {"r²SCAN": 3.63, "PBEsol": 3.8, "RPBE": 3.34}}, "segregation_energy_eV_negative_if_bound": {"r²SCAN": -0.1, "PBEsol": -0.1, "RPBE": -0.09}, "easiest_top_over_the_lowest_state_in_the_perfect_crystal_eV": {"r²SCAN": 3.24, "PBEsol": 3.4, "RPBE": 2.96}, "easiest_direction_less_the_perfect_crystal_eV": {"r²SCAN": -1.04, "PBEsol": -1.24, "RPBE": -1.06}, "agreement": "The methods agree on the sign. In r²SCAN, PBEsol and RPBE the activation energy is lower along the boundary. They span 0.20 eV, or 16% of the largest.", "with_the_segregation_energy_counted": {"about": "That difference plus the segregation energy is the change in the activation energy of the flux of Ta, while it's dilute and in equilibrium with the perfect crystal. A strongly bound one soon fills its sites, and then gains less.", "easiest_direction_less_the_perfect_crystal_eV": {"r²SCAN": -1.13, "PBEsol": -1.33, "RPBE": -1.15}, "agreement": "The methods agree on the sign. In r²SCAN, PBEsol and RPBE that flux has a lower activation energy along the boundary. They span 0.20 eV, or 15% of the largest."}, "log10_rates": {"about": "The common logarithm of (kT/h) exp(−E/kT), per second, with that activation energy as E. The prefactor is assumed, and entropies and correlation are left out, so it may be off by a few powers of ten.", "at_100_C": {"easiest direction": {"r²SCAN": -32.2, "PBEsol": -34.4, "RPBE": -28.3, "spread": 6.1}, "perfect crystal": {"r²SCAN": -46.3, "PBEsol": -51.0, "RPBE": -42.6, "spread": 8.4}}, "at_400_C": {"easiest direction": {"r²SCAN": -11.9, "PBEsol": -13.1, "RPBE": -9.7, "spread": 3.4}, "perfect crystal": {"r²SCAN": -19.6, "PBEsol": -22.3, "RPBE": -17.6, "spread": 4.7}}}}, "structures": {"of": "Ta in place of Ir, with one Ir vacancy, at the boundary, relaxed in r²SCAN", "cell_A": [[5.4376, 6.6597, 0.0], [-5.4376, 6.6597, 0.0], [0.0, 0.0, 25.5687]], "boundary_at_z_A": 12.78, "symbols": "Ir Ir Ir Ir Ir Ir Ir Ir Ir Ir Ir Ir Ir Ir Ir Ir Ir Ir Ir Ir Ir Ir Ir Ir Ir Ir Ir Ir Ir Ir Ir Ir Ir Ir Ir Ir Ir Ir Ir Ir Ir Ir Ir Ir Ir Ir Ir Ir Ir Ir Ir Ir Ir Ir Ir Ir Ir Ir Ir Ir Ir Ir Ir Ir Ir Ir Ir Ir Ir Ir Ir Ir Ir Ir Ir Ir Ir Ir Ir Ir Ir Ir Ir Ir Ir Ir Ir Ir Ir Ir Ir Ir Ir Ir Ir Ir Ir Ir Ir Ir Ir Ir Ir Ir Ir Ir Ir Ir Ir Ir Ir Ir Ir Ir Ir Ir Ir Ir Ir Ir Ir Ir Ir Ir Ir Ir Ta", "lowest_form_A": [[-0.68, 8.27, 0.54], [-2.04, 12.76, 1.37], [-2.04, 9.43, 24.2], [-0.68, 11.6, 25.03], [2.04, 1.61, 0.54], [0.68, 6.1, 1.37], [0.68, 2.77, 24.2], [2.04, 4.94, 25.03], [2.04, 8.27, 0.54], [0.68, 12.76, 1.37], [0.68, 9.43, 24.2], [2.04, 11.6, 25.03], [4.76, 8.27, 0.54], [3.4, 12.76, 1.37], [3.4, 9.43, 24.2], [4.76, 11.6, 25.03], [-0.68, 10.52, 2.01], [-2.03, 8.32, 2.84], [-0.68, 12.77, 3.7], [-2.04, 10.54, 4.39], [-0.68, 8.3, 5.23], [-2.05, 12.78, 6.03], [-0.68, 10.55, 6.74], [-2.03, 8.31, 7.57], [-2.05, 10.56, 9.08], [-0.68, 8.32, 9.9], [-2.07, 12.81, 10.78], [-0.68, 10.54, 11.39], [-2.04, 8.4, 12.24], [-2.04, 11.69, 13.32], [-0.68, 7.21, 14.14], [-2.04, 9.44, 14.79], [-0.68, 11.65, 15.63], [-2.04, 7.22, 16.47], [-0.68, 9.43, 17.18], [-2.04, 11.65, 18.0], [-0.68, 7.2, 18.81], [-2.04, 9.44, 19.53], [-0.68, 11.65, 20.35], [-2.04, 7.2, 21.17], [-0.68, 9.42, 21.87], [-2.04, 11.65, 22.72], [-0.68, 7.19, 23.56], [2.04, 3.86, 2.0], [0.68, 1.66, 2.84], [2.02, 6.1, 3.68], [0.68, 3.88, 4.39], [2.04, 1.67, 5.23], [0.67, 6.11, 6.05], [2.04, 3.92, 6.75], [0.68, 1.67, 7.56], [1.99, 6.12, 8.39], [0.66, 3.93, 9.07], [2.04, 1.63, 9.94], [0.65, 6.15, 10.74], [2.03, 3.9, 11.39], [0.68, 1.74, 12.24], [0.68, 5.04, 13.32], [2.03, 0.55, 14.14], [0.68, 2.79, 14.79], [2.04, 4.99, 15.62], [0.68, 0.56, 16.47], [2.04, 2.77, 17.18], [0.68, 4.99, 17.99], [2.04, 0.54, 18.81], [0.68, 2.78, 19.53], [2.04, 4.99, 20.35], [0.68, 0.54, 21.17], [2.04, 2.76, 21.87], [0.68, 4.99, 22.72], [2.04, 0.53, 23.56], [2.04, 10.52, 2.0], [0.68, 8.32, 2.84], [2.05, 12.76, 3.68], [0.68, 10.54, 4.39], [2.04, 8.33, 5.23], [0.68, 12.78, 6.04], [2.04, 10.58, 6.75], [0.67, 8.31, 7.56], [2.09, 12.78, 8.39], [0.69, 10.56, 9.08], [2.03, 8.29, 9.94], [0.7, 12.81, 10.78], [2.04, 10.56, 11.39], [0.67, 8.4, 12.24], [0.67, 11.69, 13.32], [2.04, 7.21, 14.14], [0.68, 9.44, 14.79], [2.03, 11.65, 15.62], [0.68, 7.22, 16.47], [2.04, 9.43, 17.18], [0.68, 11.65, 18.0], [2.04, 7.2, 18.81], [0.68, 9.44, 19.53], [2.04, 11.65, 20.35], [0.68, 7.2, 21.17], [2.04, 9.42, 21.87], [0.68, 11.65, 22.72], [2.04, 7.19, 23.56], [4.76, 10.52, 2.02], [3.4, 8.32, 2.84], [4.76, 12.76, 3.7], [3.4, 10.54, 4.39], [4.76, 8.33, 5.23], [3.4, 12.77, 6.06], [4.76, 10.56, 6.76], [3.4, 8.33, 7.56], [3.41, 10.58, 9.07], [4.75, 8.34, 9.94], [3.42, 12.81, 10.74], [4.75, 10.58, 11.38], [3.4, 8.4, 12.24], [3.39, 11.7, 13.32], [4.75, 7.21, 14.14], [3.4, 9.45, 14.79], [4.75, 11.65, 15.62], [3.4, 7.22, 16.47], [4.76, 9.44, 17.18], [3.4, 11.65, 17.99], [4.76, 7.2, 18.81], [3.4, 9.44, 19.53], [4.76, 11.65, 20.35], [3.4, 7.2, 21.17], [4.76, 9.42, 21.87], [3.4, 11.65, 22.72], [4.76, 7.19, 23.56], [-0.68, 12.77, 8.44]], "top_of_the_easiest_route_A": [[-0.68, 8.27, 0.54], [-2.04, 12.76, 1.37], [-2.04, 9.43, 24.2], [-0.68, 11.6, 25.03], [2.04, 1.61, 0.54], [0.68, 6.1, 1.37], [0.68, 2.77, 24.2], [2.04, 4.94, 25.03], [2.04, 8.27, 0.54], [0.68, 12.76, 1.37], [0.68, 9.43, 24.2], [2.04, 11.6, 25.03], [4.76, 8.27, 0.54], [3.4, 12.76, 1.37], [3.4, 9.43, 24.2], [4.76, 11.6, 25.03], [-0.67, 10.53, 2.01], [-2.03, 8.33, 2.84], [-0.67, 12.77, 3.71], [-2.03, 10.56, 4.39], [-0.67, 8.36, 5.22], [-2.02, 12.81, 6.05], [-0.68, 10.57, 6.75], [-2.02, 8.36, 7.59], [-0.65, 12.84, 8.42], [-2.04, 10.6, 9.09], [-0.66, 8.38, 9.95], [-2.02, 12.86, 10.81], [-0.68, 10.62, 11.36], [-2.06, 11.66, 13.33], [-0.41, 6.57, 13.4], [-2.08, 9.45, 14.9], [-0.71, 11.6, 15.63], [-2.06, 7.17, 16.42], [-0.7, 9.37, 17.18], [-2.07, 11.61, 17.99], [-0.7, 7.16, 18.78], [-2.06, 9.4, 19.54], [-0.71, 11.63, 20.33], [-2.05, 7.18, 21.16], [-0.69, 9.4, 21.87], [-2.05, 11.64, 22.72], [-0.68, 7.18, 23.55], [2.04, 3.86, 2.01], [0.69, 1.67, 2.84], [2.05, 6.12, 3.71], [0.69, 3.9, 4.38], [2.06, 1.69, 5.22], [0.69, 6.14, 6.05], [2.05, 3.91, 6.75], [0.69, 1.71, 7.56], [2.05, 6.16, 8.41], [0.7, 3.96, 9.09], [2.08, 1.72, 10.0], [0.7, 6.22, 10.84], [2.04, 3.98, 11.4], [0.7, 1.82, 12.28], [2.01, 0.47, 14.13], [0.68, 2.71, 14.85], [1.98, 4.95, 15.58], [0.66, 0.52, 16.48], [2.0, 2.73, 17.2], [0.64, 4.95, 17.99], [2.02, 0.51, 18.8], [0.66, 2.75, 19.55], [2.02, 4.96, 20.34], [0.67, 0.52, 21.15], [2.03, 2.74, 21.87], [0.67, 4.98, 22.72], [2.03, 0.52, 23.55], [2.04, 10.53, 2.01], [0.69, 8.33, 2.84], [2.05, 12.77, 3.71], [0.69, 10.56, 4.39], [2.05, 8.36, 5.22], [0.7, 12.8, 6.05], [2.06, 10.58, 6.75], [0.71, 8.37, 7.56], [2.08, 12.83, 8.44], [0.7, 10.61, 9.06], [2.07, 8.4, 9.93], [0.73, 12.89, 10.8], [2.05, 10.62, 11.33], [0.77, 8.5, 12.22], [0.63, 11.65, 13.32], [2.05, 7.16, 14.11], [0.62, 9.38, 14.8], [2.0, 11.58, 15.65], [0.64, 7.14, 16.39], [2.01, 9.38, 17.18], [0.66, 11.62, 18.0], [2.01, 7.16, 18.78], [0.66, 9.4, 19.53], [2.02, 11.62, 20.33], [0.66, 7.18, 21.16], [2.03, 9.41, 21.87], [0.67, 11.64, 22.72], [2.03, 7.18, 23.55], [4.76, 10.52, 2.01], [3.41, 8.33, 2.85], [4.76, 12.78, 3.71], [3.41, 10.56, 4.39], [4.78, 8.35, 5.22], [3.41, 12.81, 6.06], [4.78, 10.57, 6.73], [3.42, 8.36, 7.57], [4.78, 12.82, 8.41], [3.43, 10.59, 9.07], [4.8, 8.4, 9.97], [3.46, 12.91, 10.94], [4.81, 10.64, 11.43], [3.43, 8.47, 12.25], [3.24, 11.51, 13.36], [4.75, 7.17, 14.12], [3.38, 9.36, 14.83], [4.74, 11.62, 15.56], [3.37, 7.17, 16.46], [4.74, 9.4, 17.18], [3.38, 11.61, 17.98], [4.73, 7.18, 18.8], [3.38, 9.41, 19.54], [4.74, 11.63, 20.34], [3.37, 7.19, 21.14], [4.74, 9.4, 21.87], [3.39, 11.64, 22.72], [4.75, 7.18, 23.54], [-1.96, 8.53, 12.43]]}, "run_times": ["search for forms and paths on the learned potential PET-MAD, 14 runs (107 to 128 atoms): 2 to 3,888 s each on 8 vCPUs (AMD EPYC, Intel Xeon).", "search for forms and paths on the learned potential PET-MAD, 2 runs (127 to 129 atoms): 2,057 to 3,968 s each on 16 vCPUs (Intel Xeon).", "force constants on the learned potential PET-MAD, from which DFT's optimiser starts, 10 runs (127 to 128 atoms): 38 to 162 s each on 8 vCPUs (AMD EPYC, Intel Xeon).", "r²SCAN relaxations of forms, paths and saddles in the DFT code, 11 runs (127 to 128 atoms): 13 to 94 s each on one H100.", "r²SCAN single point, with a search for lower electronic states, in the DFT code, 18 runs (107 to 128 atoms): 42 to 66 s each on one H100.", "PBEsol stresses of the perfect crystal, for its lattice, in the DFT code (1 atoms): 5 s on 16 vCPUs (AMD EPYC).", "PBEsol single point, with a search for lower electronic states, in the DFT code, 5 runs (127 to 128 atoms): 20 to 21 s each on one H100.", "RPBE stresses of the perfect crystal, for its lattice, in the DFT code (1 atoms): 5 s on 16 vCPUs (AMD EPYC).", "RPBE single point, with a search for lower electronic states, in the DFT code, 5 runs (127 to 128 atoms): 21 to 32 s each on one H100.", "r²SCAN single point, with a search for lower electronic states, in the DFT code, 2 runs (108 to 128 atoms): 49 to 52 s each on one H200.", "PBEsol single point, with a search for lower electronic states, in the DFT code (128 atoms): 22 s on one H200.", "RPBE single point, with a search for lower electronic states, in the DFT code (128 atoms): 20 s on one H200.", "r²SCAN relaxations of forms, paths and saddles in the DFT code, 6 runs (107 to 108 atoms): 319 to 1,277 s each on 8 vCPUs (AMD EPYC 9755, Intel Xeon).", "PBEsol single point, with a search for lower electronic states, in the DFT code, 4 runs (107 to 108 atoms): 190 to 259 s each on 8 vCPUs (AMD EPYC, AMD EPYC 9755).", "RPBE single point, with a search for lower electronic states, in the DFT code, 4 runs (107 to 108 atoms): 258 to 408 s each on 8 vCPUs (AMD EPYC, AMD EPYC 9755)."]}